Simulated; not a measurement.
{"property": "capture of carriers at a defect's level", "host": "monoclinic HfO₂", "formula": "HfO2", "space_group": "P2_1/c", "defect": "Ca on a site of Hf next to an interstitial Cu", "symbol": "Ca_Hf–Cu_i", "level": "(0/-1)", "series": ["Capture at the levels of Ca_Hf–Cu_i in monoclinic HfO₂", "Capture at the (0/-1) level of Ca_Hf in monoclinic HfO₂, alone and with a neighbouring defect", "Capture at the (0/-1) level of Cu_i in monoclinic HfO₂, alone and with a neighbouring defect"], "method": "Every value is calculated by DFT, and not measured, in our plane-wave PAW DFT code. Each is under its method's name: the screened hybrid HSE06; DD-r²SCAN, which is r²SCAN with a share of 1/ε∞ = 0.22 of unscreened exact exchange; the middle-range hybrid HISS; or plain r²SCAN, whose gap is too narrow. The cell has 144 sites, on r²SCAN's lattice, with one mean-value k-point and smooth cutoffs centred on 510 eV (HSE06 and HISS) and 540 eV (DD-r²SCAN and r²SCAN). Each charge's start came from a search of many sites, shapes and spins in r²SCAN and HSE06, on an earlier build. HSE06 relaxed those starts. To find two states that a downhill path joins, one charge's structure is then given the other charge and relaxed. Each method relaxed both states at those spins, and followed each along the line through the minima, with closed shells kept unpolarised. Lower electronic states were searched for at both minima's structures, and not at the other points. The points take a looser SCF tolerance than the default, which moved a test's energy by under 0.2 meV. Where the carrier leaves its orbital on the defect, the difference of the two curves is extended as a straight line. Levels have Kumagai and Oba's correction (Phys. Rev. B 89, 195205), and count from that method's own band edges. The ions beyond the cell are added, as a second vibration that a point charge displaces, to the relaxation energies, Huang–Rhys factors, light, barriers and cross-sections. Cross-sections follow Alkauskas, Yan and Van de Walle (Phys. Rev. B 90, 075202), on each method's anharmonic curves. All take HSE06's electron–phonon coupling with the bands within 26 meV of the edge, uncorrected for the cell's charge, and a point charge's Sommerfeld factor at HSE06's harmonic mean mass. That analysis is by our own code. There is no spin–orbit coupling, dispersion term, vibrational entropy or narrowing of the gap by vibrations.", "lab_check": {"result": "This kind missed most of the marks that were set before it was compared with measurements. Only its levels passed. The figures are HSE06's, mostly for Si, Ge and GaN, and no gate oxide or silicon nitride was checked.", "levels": "Passed in HSE06 and DD-r²SCAN, and missed in the other two. 55 of 57 were found, and missed by 0.13 eV on average (10% of the gap), and by up to 0.67. DD-r²SCAN's missed by 0.13, HISS's by 0.18 and r²SCAN's by 0.28. Differences within a host missed by 0.14 eV, which is 90% of their mean size, though those over 0.2 eV had the right sign in 93% of pairs. The only three in oxides (Ga₂O₃ and ZnO) were all about 0.4 eV too shallow (34 to 71% of their depth). HSE06's gaps of GaN and AlN are 8% too narrow, and the other hybrids' 5 to 16% too wide. Oxides' gaps may be further off.", "relaxation_energies": "Missed. 20 were too large by 0.17 eV on average (53% of the measured mean), as an offset and not a factor, and the other hybrids' were larger still. In GaN about 0.07 eV of that comes from how the measured ones are defined. Changes within a host were good to 28%, and those over 0.1 eV had the right sign in 96% of pairs. Ten phonon energies were 37% too low, largely as they leave out the ions beyond the cell.", "light": "Missed. All 16 energies were too low, by 0.45 eV on average (17%; DD-r²SCAN's missed by 12% and HISS's by 11%) and by up to 1.3 in ZnO, though changes over 0.2 eV within a host all had the right sign. Ten widths in GaN were within 11% on average, but their order was unreliable.", "cross_sections": "Missed badly. 30 of 44 got a value. The 16 that release under three times their relaxation energy were off by a median factor of 10, and by up to 10⁵. The other 14 were off by a median factor of about 6,000, and by up to 10¹⁰ or more, nearly all too low, as were all 7 at attractive centres.", "barriers": "Missed. The cross-sections' own had a value for only 11, which missed by 0.02 eV on average, or as much as their size. Of the 16 classical barriers on the curves, 8 were under 0.1 eV, and the rest were 0.12 to 2.3 eV. So a high barrier or a small cross-section here doesn't show that the real capture is slow."}, "known_error": "A random sample, of 69 levels of 25 defects, was repeated in HSE06 in a cell about twice as large, at one k-point. In gaps over 2 eV the levels moved by 0.3% of the gap on average, the relaxation energies by 1.5% of their mean and the barriers by 5% of theirs. In narrower gaps those were 1.3%, 7% and 27%, the last mostly in a few cases. Cross-sections typically moved under twofold, but at worst by over 10⁵ (in Ge). By the later, fuller set of those repeats, about one in nine distances between the minima, and one in seven Huang–Rhys factors, moved by 10% or more. Searching 26 crossings in all coordinates changed their barriers by about 20% of their mean, and lowered 5 by over 0.1 eV. In a small cell, VASP's HSE06 repeated 172 sums of the two relaxation energies to 0.3% of their mean in the wider gaps, and to 0.5% in the narrower. In one more it ended in another electronic state, and was 55% higher. A barrier that rests on an extended curve is rough. Searching 61 defects again, with three times the random moves, found a lower state at 7 of their 183 stable charges (4%).", "definitions": "Q is the mass-weighted distance along the straight line from the higher charge's minimum (x = 0) to the lower's (x = 1). A charge's relaxation energy is its energy at the other's structure above its own minimum. Its phonon energy is from the cell's curvature along Q about that minimum, and its Huang–Rhys factor counts the phonons in its relaxation. A barrier on the curves is the least classical energy at which the two states meet, with the carrier at its band's edge. Tunnelling or a crossing off the line can make a real activation energy far lower, and a repulsive centre's field adds to it. Marcus's is (released − λ)²/4λ, for the mean relaxation energy λ, where the two are within twofold. A capture is inverted if it releases more than the final charge's relaxation energy. Light's energies are vertical ones, between the level and that band's edge. They're given where they lie in the gap and both charges keep the carrier on the defect, and don't show that it glows. A width is at half height, for a Gaussian. It takes one vibration along the line for all those in the cell, and so is narrower than they would give wherever soft and stiff ones both take part. A cross-section is for direct capture by many phonons alone, into one final structure, and is the coefficient over √(3kT/m), with the density-of-states mass. It leaves out capture through excited or hydrogen-like states, other vibrations, Auger capture and light, so a real one can be far larger. The carrier is taken to be in its band, though many oxides trap holes by themselves. A host's atom between the sites, with an empty site beside it, has sometimes just swung aside by about 1 Å, with its bonds whole. A small v is a vacancy.", "notes_with_values_in_HSE06_unless_they_name_another_method": ["In this host HSE06 traps a hole with no defect, about 0.11 eV from its band's edge. So a defect binds one only by as much as its level is deeper than that.", "Some of these results are doubtful; see the notes after them."], "band_gap_eV": {"HSE06": 5.72, "DD-r²SCAN": 6.58, "HISS": 6.58, "r²SCAN": 4.59}, "level_above_valence_band_eV": {"HSE06": 3.07, "DD-r²SCAN": 3.69, "HISS": 3.66, "r²SCAN": 2.3}, "distance_between_the_minima_u½Å": {"HSE06": 9.14, "DD-r²SCAN": 9.14, "HISS": 8.93, "r²SCAN": 9.55}, "longest_move_of_an_atom_Å": {"HSE06": 1.03, "DD-r²SCAN": 1.03, "HISS": 1.0, "r²SCAN": 1.08}, "part_of_each_relaxation_energy_from_ions_beyond_the_cell_eV": 0.28, "states": [{"charge": 0, "net_spin_μB": 1, "structure_in_HSE06": "One Ca lies 0.32 Å from a 7-fold site of Hf, with 7 O at 2.19 to 2.40 Å and 1 Cu at 2.51 Å. One Cu lies between the sites, with 4 O at 1.89 to 1.94 Å, 1 Ca at 2.51 Å and 1 Hf at 2.58 Å. Those two atoms are 2.51 Å apart.", "relaxation_energy_eV": {"HSE06": 2.1, "DD-r²SCAN": 2.19, "HISS": 2.26, "r²SCAN": 1.88}, "phonon_energy_meV": {"HSE06": 22, "DD-r²SCAN": 23, "HISS": 23, "r²SCAN": 22}, "Huang_Rhys_factor": {"HSE06": 84.0, "DD-r²SCAN": 86.0, "HISS": 88.0, "r²SCAN": 76.0}}, {"charge": -1, "net_spin_μB": 0, "structure_in_HSE06": "One Ca lies on a 7-fold site of Hf, with 7 O at 2.26 to 2.37 Å and 1 Cu at 2.65 Å. One Cu lies between the sites, with 4 O at 1.90 to 2.40 Å, 3 Hf at 2.62 to 2.84 Å and 1 Ca at 2.65 Å. Those two atoms are 2.65 Å apart.", "relaxation_energy_eV": {"HSE06": 1.41, "DD-r²SCAN": 1.42, "HISS": 1.49, "r²SCAN": 1.27}, "phonon_energy_meV": {"HSE06": 16, "DD-r²SCAN": 16, "HISS": 16, "r²SCAN": 17}, "Huang_Rhys_factor": {"HSE06": 72.0, "DD-r²SCAN": 73.0, "HISS": 78.0, "r²SCAN": 61.0}}], "electron_capture": {"reaction": "Ca_Hf–Cu_i(0) + e⁻ → Ca_Hf–Cu_i(-1)", "centre": "neutral", "energy_released_eV": {"HSE06": 2.65, "DD-r²SCAN": 2.89, "HISS": 2.91, "r²SCAN": 2.29}, "Marcus's_barrier_eV": {"HSE06": 0.12, "DD-r²SCAN": 0.16, "HISS": 0.14, "r²SCAN": 0.08}, "emitted_light_eV": {"HSE06": 1.25, "DD-r²SCAN": 1.47, "HISS": 1.42, "r²SCAN": 1.02}, "its_width_at_0_K_eV": {"HSE06": 0.4, "DD-r²SCAN": 0.41, "HISS": 0.41, "r²SCAN": 0.39}, "absorbed_light_that_frees_the_carrier_eV": {"HSE06": 4.75, "DD-r²SCAN": 5.08, "HISS": 5.18, "r²SCAN": 4.17}, "doubts_on_the_cross_section": "With the coupling at Ca_Hf–Cu_i(0) instead, HSE06 gives 4.8e-22 cm².", "direct_multiphonon_cross_section_at_300_K_cm²": {"HSE06": 1.6e-19, "DD-r²SCAN": 2.4e-21, "HISS": 8.8e-21, "r²SCAN": 5.6e-18}, "its_range_among_the_hybrids_in_decades": 1.8, "in_HSE06": {"coupling_eV_per_u½Å": 0.027, "coupling_taken_at": "Ca_Hf–Cu_i(-1)", "Sommerfeld_factor_at_300_K": 1.0, "coefficient_at_300_K_cm³_per_s": 1.5e-12, "cross_section_cm²": {"150 K": 8.5e-20, "450 K": 4.9e-19}, "its_activation_energy_near_300_K_eV": 0.05}}, "hole_capture": {"reaction": "Ca_Hf–Cu_i(-1) + h⁺ → Ca_Hf–Cu_i(0)", "centre": "attractive", "energy_released_eV": {"HSE06": 3.07, "DD-r²SCAN": 3.69, "HISS": 3.66, "r²SCAN": 2.3}, "barrier_rests_on_an_extended_curve_in": "r²SCAN", "barrier_on_the_curves_eV": {"DD-r²SCAN": "not found, as the level stops moving"}, "Marcus's_barrier_eV": {"HSE06": 0.25, "DD-r²SCAN": 0.49, "HISS": 0.42, "r²SCAN": 0.08}, "emitted_light_eV": {"HSE06": 0.97, "DD-r²SCAN": 1.5, "HISS": 1.4, "r²SCAN": 0.42}, "its_width_at_0_K_eV": {"HSE06": 0.39, "DD-r²SCAN": 0.39, "HISS": 0.39}, "absorbed_light_that_frees_the_carrier_eV": {"HSE06": 4.47, "DD-r²SCAN": 5.11, "HISS": 5.15, "r²SCAN": 3.57}, "doubts_on_the_cross_section": "An attractive centre often captures much faster through its hydrogen-like states. A value over 1.4e-14 cm² passes what s-wave scattering allows at 300 K, so it only shows that the capture is very fast.", "direct_multiphonon_cross_section_at_300_K_cm²": {"HSE06": 2e-17, "HISS": 1.2e-20, "r²SCAN": 3.3e-14}, "its_range_among_the_hybrids_in_decades": 3.2, "in_HSE06": {"coupling_eV_per_u½Å": 0.0076, "coupling_taken_at": "Ca_Hf–Cu_i(0)", "Sommerfeld_factor_at_300_K": 15.0, "coefficient_at_300_K_cm³_per_s": 1.3e-10, "cross_section_cm²": {"150 K": 1.9e-17, "450 K": 3.3e-17}, "its_activation_energy_near_300_K_eV": 0.02}}, "agreement_between_methods": {"the_level_lies": {"in the gap's upper half": "HSE06, DD-r²SCAN, HISS and r²SCAN"}, "the_lower_barrier_on_the_curves_is": {"the hole's": "HSE06 and r²SCAN", "neither, within 0.05 eV or both too high": "HISS"}, "the_electron's_capture_is": {"inverted": "HSE06, DD-r²SCAN, HISS and r²SCAN"}, "the_hole's_capture_is": {"inverted": "HSE06, DD-r²SCAN, HISS and r²SCAN"}, "range_of_λ_among_the_hybrids_as_percent_of_its_mean": 7}, "atoms_in_HSE06": {"orbital_that_takes_the_carrier": "By Löwdin's projections at x = 0.44 and one k-point, which can make like atoms differ, it has 60% on Cu1 (mostly d), 9% on O1 (mostly p), 9% on O2 (mostly p), 7% on O3 (mostly p) and 6% on O4 (mostly p), and 1% on the half of the atoms that is furthest from the defect.", "bonds_and_near_distances_that_change_most_Å_from_0_to_-1": ["O11–Cu1 3.398 → 2.405", "O4–Cu1 1.937 → 2.647", "O10–Cu1 2.691 → 2.025", "O3–Cu1 1.925 → 2.565", "Hf2–Cu1 3.284 → 2.694", "Ca1–Cu1 2.514 → 2.654"], "columns": "atom | place at x = 0, in Å from the defect's middle | move to x = 1, in Å | moments at x = 0 and 1, in μB | Bader charges likewise", "nearest_atoms": ["Ca1 | -0.93 -0.10 0.83 | 0.09 0.04 -0.13 | 0.00 0.00 | 1.55 1.56", "Cu1 | 0.93 0.10 -0.83 | 0.72 -0.33 0.66 | 0.66 0.00 | 1.12 0.62", "O2 | 1.15 0.93 0.86 | -0.08 0.19 0.16 | 0.08 0.00 | -1.33 -1.32", "O3 | 1.47 1.75 -1.68 | 0.02 0.08 -0.03 | 0.08 0.00 | -1.33 -1.36", "O5 | -2.45 -1.36 1.79 | 0.04 0.04 -0.05 | 0.00 0.00 | -1.41 -1.41", "O6 | -1.93 1.54 1.95 | 0.02 0.01 -0.03 | 0.00 0.00 | -1.39 -1.39", "O7 | 0.08 -0.80 2.71 | 0.01 0.02 -0.03 | 0.00 0.00 | -1.35 -1.35", "O8 | -1.37 1.42 -0.83 | -0.04 0.04 -0.03 | 0.00 0.00 | -1.41 -1.40", "O9 | -1.89 -1.24 -1.05 | 0.01 0.01 -0.03 | 0.00 0.00 | -1.40 -1.41", "Hf1 | 2.86 0.33 -2.53 | -0.16 0.03 0.02 | 0.00 0.00 | 2.72 2.72", "O10 | 3.32 -1.13 -1.02 | -0.04 0.01 0.02 | 0.00 0.00 | -1.41 -1.39", "Hf2 | 2.23 -2.73 0.20 | -0.02 -0.10 0.02 | 0.01 0.00 | 2.76 2.71", "O11 | 2.88 -1.24 1.60 | 0.00 -0.02 0.01 | 0.00 0.00 | -1.41 -1.42"]}, "curves_in_HSE06": {"columns": "x | Q in u½Å | the cell's energy in eV above its own minimum, of Ca_Hf–Cu_i(0) | of Ca_Hf–Cu_i(-1). Brackets mark a point that the curve leaves out, as one charge's electrons are changing their state there or before it, and a dash one that wasn't obtained.", "points": ["-0.70 | -6.39 | 2.504 | (3.836)", "-0.50 | -4.53 | 1.369 | 2.868", "-0.33 | -2.98 | 0.603 | 2.135", "-0.17 | -1.57 | 0.165 | 1.587", "0.00 | 0.00 | 0.000 | 1.122", "0.11 | 1.02 | 0.060 | 0.894", "0.22 | 2.03 | 0.223 | 0.712", "0.33 | 3.05 | 0.456 | 0.562", "0.44 | 4.06 | 0.728 | 0.433", "0.56 | 5.08 | 1.008 | 0.314", "0.67 | 6.09 | 1.266 | 0.202", "0.78 | 7.11 | 1.483 | 0.103", "0.89 | 8.12 | 1.655 | 0.029", "1.00 | 9.14 | 1.811 | 0.000", "1.25 | 11.43 | 2.311 | 0.210", "1.41 | 12.89 | 2.862 | 0.641", "1.58 | 14.41 | (3.744) | 1.456", "1.73 | 15.79 | – | 2.687"]}, "host_crystal": {"primitive_cell_Å": ["5.1136 0.0000 -0.0068", "0.0000 5.1816 0.0000", "-0.8647 0.0000 5.2237"], "supercell_matrix": [[-1, 2, -1], [1, 2, 1], [2, -1, -1]], "nearest_image_Å": 12.4, "means_over_directions_in_r²SCAN": {"optical_permittivity": 4.55, "static_permittivity": 17.6, "mean_longitudinal_optical_phonon_meV": 83}, "masses_of_one_band_and_valley_in_HSE06": {"electron": {"density_of_states": 1.6, "harmonic_mean": 1.3}, "hole": {"density_of_states": 3.1, "harmonic_mean": 2.7}}}, "notes_on_the_results": {"notes_with_values_in_HSE06_unless_they_name_another_method": ["When the lowest Ca_Hf–Cu_i(0) was given an electron, it relaxed to a state 0.09 eV above the lowest Ca_Hf–Cu_i(-1).", "In HSE06, DD-r²SCAN, HISS and r²SCAN an atom moves by over 0.6 Å, so one straight vibration describes the change only roughly.", "In DD-r²SCAN the level stops moving along the line before it reaches the valence band. An excited state, which an extended curve may follow, or other motions could still take it there, so this doesn't show that holes are captured slowly."]}, "run_times": ["HSE06 relaxation and search for lower electronic states in our DFT code, 4 runs (145 atoms): 35 to 45 s each on one H100.", "HSE06 in our DFT code: both charges' relaxations, the points of both curves, and the searches for lower electronic states (145 atoms): 308 s on one H100.", "HSE06 relaxation of the perfect supercell, and band edges in the primitive cell, in our DFT code (144 atoms): 19 s on one H200.", "HSE06 electron–phonon couplings with the band edges in our DFT code (145 atoms): 170 s on one H100.", "DD-r²SCAN in our DFT code: both charges' relaxations, the points of both curves, and the searches for lower electronic states (145 atoms): 410 s on one H100.", "DD-r²SCAN relaxation of the perfect supercell, and band edges in the primitive cell, in our DFT code (144 atoms): 17 s on one H200.", "HISS in our DFT code: both charges' relaxations, the points of both curves, and the searches for lower electronic states (145 atoms): 376 s on one H100.", "HISS relaxation of the perfect supercell, and band edges in the primitive cell, in our DFT code (144 atoms): 49 s on one H200.", "r²SCAN in our DFT code: both charges' relaxations, the points of both curves, and the searches for lower electronic states (145 atoms): 1,496 s on 32 vCPUs (AMD EPYC 9755).", "r²SCAN relaxation of the perfect supercell, and band edges in the primitive cell, in our DFT code (144 atoms): 20 s on 32 vCPUs (AMD EPYC)."]}